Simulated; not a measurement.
{"formula": "Mg2FeO2(BO3)", "space_group": "Pbam", "property": "infrared spectrum", "method": {"name": "r²SCAN+U (U = 2.5 eV on Fe), from the harmonic vibrations at Γ and the Born charges, with those charges from Berry phases, and with the electronic permittivity in HSE06", "program": "dft", "known_error": "In our tests of r²SCAN on 200 measured infrared and Raman lines of 41 crystals, half of the frequencies were within 1.6% and nine in ten within 7%, soft ones worst, but no intensity was compared with a measurement; none of those tests was on a magnet."}, "notes": ["In our tests HSE06's electronic permittivity was 5% below the measured one in MnO, and 7 to 25% below PBEsol+U's in four oxides.", "By symmetry, the optical modes are 16Ag + 16B1g + 8B2g + 8B3g, seen in Raman spectra alone; 9B1u + 19B2u + 19B3u, seen in infrared spectra alone; and 10Au, seen in neither.", "Only a few kinds of bond are examined in naming a mode's motion, so it may also stretch others.", "The lines are at their harmonic, transverse frequencies. Stability away from Γ wasn't calculated. Intensities are areas, averaged over directions and for a mole of the formula as it's written. A relative one has the largest as 100, and is null where symmetry forbids the line. Brackets give the direction of the field that is absorbed. Only the main shares of the kinetic energy are given.", "The remaining notes are on the crystal's structure and ground state.", "In our tests on oxides, the gap in r²SCAN with a U missed measured ones by 0.5 eV on average, and was about as often too wide as too narrow.", "r²SCAN+U can choose the wrong magnetic order, or give one to a crystal that really has none."], "values": {"infrared_active_lines": 47, "strongest_line_cm-1": 1223, "its_intensity_km_per_mol": 1531, "total_intensity_km_per_mol": 7195, "highest_polar_longitudinal_frequency_cm-1": 1375, "lines": [{"frequency_cm-1": 82, "symmetry": "Au", "relative_intensity": null, "raman_active": false, "kinetic_energy": "Fe 43%, O 35%, Mg 21%"}, {"frequency_cm-1": 101, "symmetry": "B2g", "relative_intensity": null, "raman_active": true, "kinetic_energy": "Fe 57%, O 29%"}, {"frequency_cm-1": 121, "symmetry": "Au", "relative_intensity": null, "raman_active": false, "kinetic_energy": "Mg 43%, O 42%, Fe 15%"}, {"frequency_cm-1": 127, "symmetry": "B3g", "relative_intensity": null, "raman_active": true, "kinetic_energy": "Fe 82%, O 17%"}, {"frequency_cm-1": 143, "symmetry": "B1u (∥ c)", "relative_intensity": 5, "raman_active": false, "kinetic_energy": "Mg 36%, Fe 33%, O 30%"}, {"frequency_cm-1": 145, "symmetry": "B2u (∥ b)", "relative_intensity": 0, "raman_active": false, "kinetic_energy": "Fe 43%, O 31%, Mg 24%"}, {"frequency_cm-1": 155, "symmetry": "Ag", "relative_intensity": null, "raman_active": true, "kinetic_energy": "Fe 46%, O 31%, Mg 19%"}, {"frequency_cm-1": 162, "symmetry": "B2u (∥ b)", "relative_intensity": 2, "raman_active": false, "kinetic_energy": "Mg 42%, Fe 41%, O 16%"}, {"frequency_cm-1": 167, "symmetry": "B3u (∥ a)", "relative_intensity": 0, "raman_active": false, "kinetic_energy": "Fe 63%, Mg 25%"}, {"frequency_cm-1": 167, "symmetry": "B3g", "relative_intensity": null, "raman_active": true, "kinetic_energy": "Mg 51%, O 47%"}, {"frequency_cm-1": 169, "symmetry": "Ag", "relative_intensity": null, "raman_active": true, "kinetic_energy": "Fe 60%, O 26%"}, {"frequency_cm-1": 171, "symmetry": "B2g", "relative_intensity": null, "raman_active": true, "kinetic_energy": "Mg 33%, O 33%, Fe 28%"}, {"frequency_cm-1": 188, "symmetry": "B1g", "relative_intensity": null, "raman_active": true, "kinetic_energy": "Fe 77%"}, {"frequency_cm-1": 191, "symmetry": "Au", "relative_intensity": null, "raman_active": false, "kinetic_energy": "Mg 35%, O 32%, Fe 28%"}, {"frequency_cm-1": 193, "symmetry": "B1u (∥ c)", "relative_intensity": 4, "raman_active": false, "kinetic_energy": "Mg 41%, O 32%, Fe 26%"}, {"frequency_cm-1": 202, "symmetry": "B3u (∥ a)", "relative_intensity": 0, "raman_active": false, "kinetic_energy": "Mg 62%, O 33%"}, {"frequency_cm-1": 226, "symmetry": "B1u (∥ c)", "relative_intensity": 0, "raman_active": false, "kinetic_energy": "Mg 70%, O 26%"}, {"frequency_cm-1": 228, "symmetry": "B2u (∥ b)", "relative_intensity": 0, "raman_active": false, "kinetic_energy": "O 41%, Mg 40%"}, {"frequency_cm-1": 230, "symmetry": "Au", "relative_intensity": null, "raman_active": false, "kinetic_energy": "Mg 76%, O 24%"}, {"frequency_cm-1": 230, "symmetry": "Ag", "relative_intensity": null, "raman_active": true, "kinetic_energy": "Mg 35%, O 34%, Fe 25%"}, {"frequency_cm-1": 242, "symmetry": "B3u (∥ a)", "relative_intensity": 2, "raman_active": false, "kinetic_energy": "Fe 36%, O 29%, Mg 27%"}, {"frequency_cm-1": 243, "symmetry": "B3g", "relative_intensity": null, "raman_active": true, "kinetic_energy": "O 75%, B 20%", "motion": "shifts BO₃ groups"}, {"frequency_cm-1": 246, "symmetry": "B1g", "relative_intensity": null, "raman_active": true, "kinetic_energy": "Fe 67%, O 24%"}, {"frequency_cm-1": 256, "symmetry": "B1g", "relative_intensity": null, "raman_active": true, "kinetic_energy": "O 50%, Mg 35%"}, {"frequency_cm-1": 257, "symmetry": "Au", "relative_intensity": null, "raman_active": false, "kinetic_energy": "O 77%", "motion": "shifts BO₃ groups"}, {"frequency_cm-1": 260, "symmetry": "B3u (∥ a)", "relative_intensity": 3, "raman_active": false, "kinetic_energy": "O 41%, Mg 41%"}, {"frequency_cm-1": 265, "symmetry": "B2g", "relative_intensity": null, "raman_active": true, "kinetic_energy": "O 94%", "motion": "turns BO₃ groups"}, {"frequency_cm-1": 271, "symmetry": "B1u (∥ c)", "relative_intensity": 3, "raman_active": false, "kinetic_energy": "O 93%", "motion": "turns BO₃ groups"}, {"frequency_cm-1": 272, "symmetry": "B2g", "relative_intensity": null, "raman_active": true, "kinetic_energy": "O 90%", "motion": "turns BO₃ groups"}, {"frequency_cm-1": 282, "symmetry": "B3g", "relative_intensity": null, "raman_active": true, "kinetic_energy": "O 99%", "motion": "turns BO₃ groups"}, {"frequency_cm-1": 300, "symmetry": "B3u (∥ a)", "relative_intensity": 3, "raman_active": false, "kinetic_energy": "Mg 67%, O 29%"}, {"frequency_cm-1": 307, "symmetry": "B1g", "relative_intensity": null, "raman_active": true, "kinetic_energy": "O 76%, B 16%", "motion": "shifts BO₃ groups"}, {"frequency_cm-1": 308, "symmetry": "Ag", "relative_intensity": null, "raman_active": true, "kinetic_energy": "O 75%, Fe 17%", "motion": "shifts BO₃ groups"}, {"frequency_cm-1": 313, "symmetry": "B2u (∥ b)", "relative_intensity": 7, "raman_active": false, "kinetic_energy": "O 48%, Mg 28%, Fe 22%"}, {"frequency_cm-1": 315, "symmetry": "B1u (∥ c)", "relative_intensity": 38, "raman_active": false, "kinetic_energy": "Mg 55%, O 36%", "motion": "stretches Mg–O"}, {"frequency_cm-1": 316, "symmetry": "B2g", "relative_intensity": null, "raman_active": true, "kinetic_energy": "Mg 50%, O 44%", "motion": "stretches Mg–O"}, {"frequency_cm-1": 323, "symmetry": "B3g", "relative_intensity": null, "raman_active": true, "kinetic_energy": "O 54%, Mg 46%", "motion": "stretches Mg–O"}, {"frequency_cm-1": 326, "symmetry": "Au", "relative_intensity": null, "raman_active": false, "kinetic_energy": "O 52%, Mg 48%", "motion": "stretches Mg–O"}, {"frequency_cm-1": 335, "symmetry": "Au", "relative_intensity": null, "raman_active": false, "kinetic_energy": "O 49%, Mg 47%", "motion": "stretches Mg–O"}, {"frequency_cm-1": 336, "symmetry": "Ag", "relative_intensity": null, "raman_active": true, "kinetic_energy": "O 57%, Fe 21%, Mg 18%"}, {"frequency_cm-1": 340, "symmetry": "B1u (∥ c)", "relative_intensity": 3, "raman_active": false, "kinetic_energy": "O 56%, Mg 43%", "motion": "stretches Mg–O"}, {"frequency_cm-1": 341, "symmetry": "B1g", "relative_intensity": null, "raman_active": true, "kinetic_energy": "O 91%", "motion": "turns BO₃ groups"}, {"frequency_cm-1": 345, "symmetry": "B2u (∥ b)", "relative_intensity": 1, "raman_active": false, "kinetic_energy": "Mg 50%, O 43%", "motion": "stretches Mg–O"}, {"frequency_cm-1": 354, "symmetry": "Ag", "relative_intensity": null, "raman_active": true, "kinetic_energy": "O 50%, Mg 44%", "motion": "stretches Mg–O"}, {"frequency_cm-1": 357, "symmetry": "B2u (∥ b)", "relative_intensity": 0, "raman_active": false, "kinetic_energy": "Mg 54%, O 41%"}, {"frequency_cm-1": 358, "symmetry": "B3u (∥ a)", "relative_intensity": 5, "raman_active": false, "kinetic_energy": "O 58%, Mg 36%", "motion": "stretches Mg–O"}, {"frequency_cm-1": 359, "symmetry": "B3g", "relative_intensity": null, "raman_active": true, "kinetic_energy": "O 97%", "motion": "stretches Fe–O and Mg–O"}, {"frequency_cm-1": 361, "symmetry": "B2g", "relative_intensity": null, "raman_active": true, "kinetic_energy": "O 98%", "motion": "stretches Fe–O and Mg–O"}, {"frequency_cm-1": 367, "symmetry": "B2u (∥ b)", "relative_intensity": 0, "raman_active": false, "kinetic_energy": "Mg 57%, O 42%"}, {"frequency_cm-1": 368, "symmetry": "B3u (∥ a)", "relative_intensity": 4, "raman_active": false, "kinetic_energy": "Mg 54%, O 40%"}, {"frequency_cm-1": 374, "symmetry": "B2u (∥ b)", "relative_intensity": 48, "raman_active": false, "kinetic_energy": "O 50%, Mg 37%", "motion": "stretches Mg–O and Fe–O"}, {"frequency_cm-1": 379, "symmetry": "B3u (∥ a)", "relative_intensity": 20, "raman_active": false, "kinetic_energy": "O 65%, Mg 33%", "motion": "stretches Mg–O"}, {"frequency_cm-1": 381, "symmetry": "B1g", "relative_intensity": null, "raman_active": true, "kinetic_energy": "Mg 51%, O 33%"}, {"frequency_cm-1": 382, "symmetry": "Ag", "relative_intensity": null, "raman_active": true, "kinetic_energy": "O 72%, Mg 26%"}, {"frequency_cm-1": 388, "symmetry": "B1g", "relative_intensity": null, "raman_active": true, "kinetic_energy": "O 60%, Mg 29%", "motion": "stretches Mg–O"}, {"frequency_cm-1": 397, "symmetry": "B3u (∥ a)", "relative_intensity": 14, "raman_active": false, "kinetic_energy": "Mg 58%, O 32%"}, {"frequency_cm-1": 402, "symmetry": "Au", "relative_intensity": null, "raman_active": false, "kinetic_energy": "O 78%, Mg 19%", "motion": "stretches Mg–O and Fe–O"}, {"frequency_cm-1": 402, "symmetry": "B1u (∥ c)", "relative_intensity": 41, "raman_active": false, "kinetic_energy": "O 75%, Mg 22%", "motion": "stretches Mg–O"}, {"frequency_cm-1": 411, "symmetry": "B2g", "relative_intensity": null, "raman_active": true, "kinetic_energy": "O 90%", "motion": "stretches Fe–O"}, {"frequency_cm-1": 411, "symmetry": "B3g", "relative_intensity": null, "raman_active": true, "kinetic_energy": "O 90%", "motion": "stretches Fe–O"}, {"frequency_cm-1": 413, "symmetry": "B2u (∥ b)", "relative_intensity": 0, "raman_active": false, "kinetic_energy": "Mg 59%, O 26%"}, {"frequency_cm-1": 414, "symmetry": "B1u (∥ c)", "relative_intensity": 22, "raman_active": false, "kinetic_energy": "O 90%", "motion": "stretches Fe–O"}, {"frequency_cm-1": 417, "symmetry": "Au", "relative_intensity": null, "raman_active": false, "kinetic_energy": "O 90%", "motion": "stretches Fe–O"}, {"frequency_cm-1": 422, "symmetry": "B1g", "relative_intensity": null, "raman_active": true, "kinetic_energy": "O 89%", "motion": "stretches Mg–O"}, {"frequency_cm-1": 444, "symmetry": "B2u (∥ b)", "relative_intensity": 0, "raman_active": false, "kinetic_energy": "Mg 86%"}, {"frequency_cm-1": 450, "symmetry": "Ag", "relative_intensity": null, "raman_active": true, "kinetic_energy": "O 82%", "motion": "stretches Mg–O"}, {"frequency_cm-1": 454, "symmetry": "B2u (∥ b)", "relative_intensity": 3, "raman_active": false, "kinetic_energy": "O 72%, Mg 23%", "motion": "stretches Mg–O"}, {"frequency_cm-1": 457, "symmetry": "B3u (∥ a)", "relative_intensity": 37, "raman_active": false, "kinetic_energy": "O 58%, Mg 40%", "motion": "stretches Mg–O"}, {"frequency_cm-1": 491, "symmetry": "B2u (∥ b)", "relative_intensity": 10, "raman_active": false, "kinetic_energy": "O 68%, Mg 16%", "motion": "stretches Mg–O"}, {"frequency_cm-1": 492, "symmetry": "B3u (∥ a)", "relative_intensity": 6, "raman_active": false, "kinetic_energy": "O 57%, Mg 30%", "motion": "stretches Mg–O"}, {"frequency_cm-1": 500, "symmetry": "Ag", "relative_intensity": null, "raman_active": true, "kinetic_energy": "O 67%, Mg 19%", "motion": "stretches Mg–O"}, {"frequency_cm-1": 501, "symmetry": "B3u (∥ a)", "relative_intensity": 0, "raman_active": false, "kinetic_energy": "Mg 53%, O 25%, Fe 22%", "motion": "stretches Mg–O"}, {"frequency_cm-1": 524, "symmetry": "B1g", "relative_intensity": null, "raman_active": true, "kinetic_energy": "O 67%, Fe 20%", "motion": "stretches Fe–O and Mg–O"}, {"frequency_cm-1": 552, "symmetry": "B2u (∥ b)", "relative_intensity": 10, "raman_active": false, "kinetic_energy": "O 68%, Mg 26%", "motion": "stretches Mg–O"}, {"frequency_cm-1": 553, "symmetry": "Ag", "relative_intensity": null, "raman_active": true, "kinetic_energy": "O 87%", "motion": "stretches Fe–O and Mg–O"}, {"frequency_cm-1": 566, "symmetry": "B3u (∥ a)", "relative_intensity": 0, "raman_active": false, "kinetic_energy": "O 63%, Mg 29%", "motion": "stretches Mg–O"}, {"frequency_cm-1": 596, "symmetry": "B1g", "relative_intensity": null, "raman_active": true, "kinetic_energy": "O 86%", "motion": "stretches Mg–O and Fe–O"}, {"frequency_cm-1": 597, "symmetry": "Ag", "relative_intensity": null, "raman_active": true, "kinetic_energy": "O 88%", "motion": "stretches Mg–O"}, {"frequency_cm-1": 620, "symmetry": "B2u (∥ b)", "relative_intensity": 2, "raman_active": false, "kinetic_energy": "O 89%", "motion": "bends BO₃ groups"}, {"frequency_cm-1": 629, "symmetry": "B1g", "relative_intensity": null, "raman_active": true, "kinetic_energy": "O 78%", "motion": "stretches Mg–O and Fe–O"}, {"frequency_cm-1": 631, "symmetry": "B3u (∥ a)", "relative_intensity": 0, "raman_active": false, "kinetic_energy": "O 88%", "motion": "stretches Mg–O"}, {"frequency_cm-1": 640, "symmetry": "B3u (∥ a)", "relative_intensity": 0, "raman_active": false, "kinetic_energy": "O 90%", "motion": "bends BO₃ groups"}, {"frequency_cm-1": 642, "symmetry": "Ag", "relative_intensity": null, "raman_active": true, "kinetic_energy": "O 87%", "motion": "bends BO₃ groups"}, {"frequency_cm-1": 643, "symmetry": "B1g", "relative_intensity": null, "raman_active": true, "kinetic_energy": "O 87%", "motion": "bends BO₃ groups"}, {"frequency_cm-1": 657, "symmetry": "B2u (∥ b)", "relative_intensity": 0, "raman_active": false, "kinetic_energy": "O 87%", "motion": "bends BO₃ groups"}, {"frequency_cm-1": 659, "symmetry": "B3u (∥ a)", "relative_intensity": 0, "raman_active": false, "kinetic_energy": "O 90%", "motion": "bends BO₃ groups"}, {"frequency_cm-1": 662, "symmetry": "B1g", "relative_intensity": null, "raman_active": true, "kinetic_energy": "O 94%", "motion": "bends BO₃ groups"}, {"frequency_cm-1": 664, "symmetry": "Ag", "relative_intensity": null, "raman_active": true, "kinetic_energy": "O 94%", "motion": "bends BO₃ groups"}, {"frequency_cm-1": 698, "symmetry": "B2u (∥ b)", "relative_intensity": 0, "raman_active": false, "kinetic_energy": "O 74%, Mg 21%", "motion": "stretches Mg–O and Fe–O"}, {"frequency_cm-1": 704, "symmetry": "B3g", "relative_intensity": null, "raman_active": true, "kinetic_energy": "B 78%, O 22%", "motion": "bends BO₃ groups"}, {"frequency_cm-1": 705, "symmetry": "Au", "relative_intensity": null, "raman_active": false, "kinetic_energy": "B 78%, O 22%", "motion": "bends BO₃ groups"}, {"frequency_cm-1": 705, "symmetry": "B2g", "relative_intensity": null, "raman_active": true, "kinetic_energy": "B 78%, O 22%", "motion": "bends BO₃ groups"}, {"frequency_cm-1": 705, "symmetry": "B1u (∥ c)", "relative_intensity": 15, "raman_active": false, "kinetic_energy": "B 78%, O 22%", "motion": "bends BO₃ groups"}, {"frequency_cm-1": 949, "symmetry": "Ag", "relative_intensity": null, "raman_active": true, "kinetic_energy": "O 100%", "motion": "stretches B–O symmetrically"}, {"frequency_cm-1": 949, "symmetry": "B1g", "relative_intensity": null, "raman_active": true, "kinetic_energy": "O 99%", "motion": "stretches B–O symmetrically"}, {"frequency_cm-1": 950, "symmetry": "B2u (∥ b)", "relative_intensity": 0, "raman_active": false, "kinetic_energy": "O 98%", "motion": "stretches B–O symmetrically"}, {"frequency_cm-1": 953, "symmetry": "B3u (∥ a)", "relative_intensity": 0, "raman_active": false, "kinetic_energy": "O 99%", "motion": "stretches B–O symmetrically"}, {"frequency_cm-1": 1223, "symmetry": "B2u (∥ b)", "relative_intensity": 100, "raman_active": false, "kinetic_energy": "B 76%, O 24%", "motion": "stretches B–O antisymmetrically"}, {"frequency_cm-1": 1230, "symmetry": "Ag", "relative_intensity": null, "raman_active": true, "kinetic_energy": "B 75%, O 25%", "motion": "stretches B–O antisymmetrically"}, {"frequency_cm-1": 1261, "symmetry": "B3u (∥ a)", "relative_intensity": 27, "raman_active": false, "kinetic_energy": "B 74%, O 25%", "motion": "stretches B–O antisymmetrically"}, {"frequency_cm-1": 1314, "symmetry": "Ag", "relative_intensity": null, "raman_active": true, "kinetic_energy": "B 73%, O 26%", "motion": "stretches B–O antisymmetrically"}, {"frequency_cm-1": 1317, "symmetry": "B1g", "relative_intensity": null, "raman_active": true, "kinetic_energy": "B 72%, O 27%", "motion": "stretches B–O antisymmetrically"}, {"frequency_cm-1": 1321, "symmetry": "B3u (∥ a)", "relative_intensity": 33, "raman_active": false, "kinetic_energy": "B 73%, O 26%", "motion": "stretches B–O antisymmetrically"}, {"frequency_cm-1": 1326, "symmetry": "B2u (∥ b)", "relative_intensity": 0, "raman_active": false, "kinetic_energy": "B 72%, O 28%", "motion": "stretches B–O antisymmetrically"}, {"frequency_cm-1": 1345, "symmetry": "B1g", "relative_intensity": null, "raman_active": true, "kinetic_energy": "B 71%, O 29%", "motion": "stretches B–O antisymmetrically"}]}, "structure": {"cell": {"a": 9.265, "b": 12.317, "c": 3.007}, "sites": [["Mg", "2a", 0, 0, 0], ["Mg", "2d", 0, 0.5, 0.5], ["Mg", "4g", 0.0019, 0.282, 0], ["Fe", "4h", 0.239, 0.1161, 0.5], ["B", "4h", 0.2261, 0.8601, 0.5], ["O", "4g", 0.107, 0.1432, 0], ["O", "4g", 0.1169, 0.5766, 0], ["O", "4h", 0.1257, 0.3576, 0.5], ["O", "4h", 0.1491, 0.7632, 0.5], ["O", "4h", 0.1491, 0.9566, 0.5]], "relaxed_in": "r²SCAN+U (U = 2.5 eV on Fe)", "starting_structure": "a calculated one from the Materials Project"}, "ground_state": {"method": "r²SCAN+U", "program": "dft", "energy_above_hull_meV_per_atom": 0, "magnetic_order": "antiferromagnetic"}, "notes_on_the_results": {"notes": ["The Born charges, as means over directions and each element's atoms, are 2.15 for Mg, 3.38 for Fe, 2.18 for B and −1.97 for O. A line's dipole needn't follow from the mean Born charges, since their principal values run from 1.73 to 2.58 for Mg, from 2.37 to 4.54 for Fe, from 0.83 to 3.26 for B and from −2.82 to −1.25 for O."]}, "run_times": {"this_property": ["r²SCAN+U finite-difference Γ-point phonons with their ground state (36 atoms, 60 k-points, spin-polarised): 34 min on 16 vCPUs (Intel Xeon).", "r²SCAN+U single point with Berry-phase polarisation, 37 runs (36 atoms, 120 k-points, spin-polarised): 51 s to 3.1 min each on 16 vCPUs, summing to 58 min.", "HSE06 single point (36 atoms, 12 k-points, spin-polarised): 1.7 min on 16 vCPUs (Intel Xeon).", "HSE06 DFPT permittivity and Born charges with their ground state (36 atoms, 12 k-points, further k-points of its own for the field's response, spin-polarised): 17 min on 32 vCPUs (Intel Xeon).", "Together these used 34 vCPU-hours."]}}